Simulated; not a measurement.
{"formula": "EuCdGeSe4", "space_group": "Ama2", "property": "relaxed structure and ground state", "method": {"name": "revPBE", "program": "dft", "in_general": "The crystal is relaxed with density functional theory in a plane-wave PAW code, using revPBE, a GGA functional, with spin. DFT starts from a learned potential's guess (PET-MAD or PET-OMat) where that lies near the starting structure, and from the starting structure too where the guess goes far. A few collinear magnetic orders are tried wherever a moment survives, and the relaxation keeps the starting symmetry unless such an order lowers it. All this is at 0 K, for perfectly ordered crystals, without zero-point energy, spin–orbit coupling, a Hubbard U or long-range dispersion forces."}, "notes": ["Eu's 4f electrons are in the valence. Functionals often place such levels poorly, and we haven't tested revPBE on them."], "structure": {"cell": {"a": 11.023, "b": 10.918, "c": 6.818}, "sites": [["Eu", "4a", 0, 0, 0], ["Cd", "4b", 0.25, 0.1583, 0.4384], ["Ge", "4b", 0.25, 0.2791, 0.9913], ["Se", "4b", 0.25, 0.0871, 0.8092], ["Se", "4b", 0.25, 0.4343, 0.7433], ["Se", "8c", 0.0756, 0.2648, 0.2066]], "relaxed_in": "revPBE", "starting_structure": "a measured one from the Crystallography Open Database", "before_relaxation": {"space_group": "Ama2", "cell": {"a": 10.752, "b": 10.627, "c": 6.674}, "sites": [["Eu", "4a", 0, 0, 0], ["Cd", "4b", 0.25, 0.1682, 0.4393], ["Ge", "4b", 0.25, 0.2798, 0.9868], ["Se", "4b", 0.25, 0.0885, 0.8016], ["Se", "4b", 0.25, 0.4365, 0.7431], ["Se", "8c", 0.0749, 0.2696, 0.2008]]}}, "values": {"volume_Å3_per_atom": 29.3, "density_g_per_cm3": 5.29, "formation_energy_eV_per_atom": -0.847, "band_gap_eV": 0.16, "least_direct_gap_eV": 0.16, "magnetic_order": "antiferromagnetic", "net_spin_moment_μB_per_formula_unit": 0.0, "largest_atomic_spin_moment_μB": 6.84}, "measured": ["The calculation began from the structure of COD 7701945 (Xing et al., Dalton Transactions, 2019, doi:10.1039/C9DT03755A)."], "notes_on_the_results": {"notes": ["Relaxed EuCdGeSe₄: space group Ama2, 14 atoms in the primitive cell, 29.30 Å³ per atom, 5.29 g/cm³", "Neighbours: Eu has 8 Se at 3.19 to 3.36 Å. Cd has 4 Se (1 at 2.65, 2 at 2.75 and 1 at 2.78 Å) [CdSe₄, with angles of 89, 96, 101 and 132°]. Ge has 4 Se (1 at 2.39, 2 at 2.42 and 1 at 2.44 Å) [GeSe₄ tetrahedron, angles 104 to 118°]. Se1 has 1 Ge at 2.44 Å, 1 Cd at 2.65 Å (Ge–Se–Cd 104°) and 2 Eu at 3.19 Å. Se2 has 1 Ge at 2.39 Å, 1 Cd at 2.78 Å (Ge–Se–Cd 107°) and 2 Eu at 3.30 Å. Se3 has 1 Ge at 2.42 Å, 1 Cd at 2.75 Å (Ge–Se–Cd 80°) and 2 Eu at 3.32 and 3.36 Å. The shortest Cd–Ge distance is 3.32 Å.", "Formation energy: −0.847 eV per atom, from bcc Eu (space group Im-3m, antiferromagnetic in revPBE), hcp Cd (space group P6_3/mmc), Ge (space group Fd-3m) and trigonal Se (space group P3_121).", "Magnetism: antiferromagnetic, with no net moment. Spins are opposed in all of the Eu–Eu pairs at 5.51 Å and in none at 6.44 Å. The spins form alternating (100) layers, 5.5 Å apart. The pairs that Se bridges at over 140° are Eu–Se–Eu at 6.44 Å (149°), all parallel. The moments within atomic spheres, whose radii are about 0.4 of each atom's shortest bond and so grow with it, are Eu ±6.84 μB.", "This is the lowest state found from nine collinear starts. On the structure relaxed from parallel spins, rougher runs with fewer k-points give the states these energies in meV per Eu, by the share of Eu–Eu pairs that are opposed: this order (all at 5.51 Å and none at 6.44 Å), −2.1; all at 5.51 Å and half at 6.44 Å, −2.0; all at 5.51 Å and all at 6.44 Å, −1.9; half at 5.51 Å and all at 6.44 Å, −1.9; parallel, 0. With the full k-points, and relaxed only where that promised a gain, this state lies 2.0 meV per Eu below parallel spins. This order promised next to none, so its structure is the one to which the parallel start relaxed. The list leaves out further states, from −1.8 up.", "Band gap (revPBE): 0.16 eV, direct, at the zone-boundary point k = (0, 1, 0). The valence bands are as high at the zone-boundary point k = (0.5, 0, 0), to within 0.01 eV. Here k is in the reciprocal axes of the conventional cell."]}, "run_times": {"this_calculation": ["The learned potential PET-OMat, first guess at the structure, which DFT may not use (14 atoms): 11 s on 4 vCPUs (AMD EPYC).", "revPBE single point, 6 runs (14 atoms, spin-polarised): from 50 s (32 k-points) to 1.9 min (128 k-points, light settings) on 4 vCPUs (Intel Xeon), summing to 8.9 min.", "revPBE single point, 10 runs (spin-polarised): from 19 s (14 atoms, 96 k-points, light settings) to 81 s (28 atoms, 54 k-points, light settings) on 16 vCPUs, summing to 6.8 min.", "revPBE relaxation (14 atoms, 108 k-points, spin-polarised, 6 steps): 1.7 min on 16 vCPUs (Intel Xeon).", "revPBE single point with band energies, 2 runs (14 atoms, 108 k-points, spin-polarised): 49 s (bands at 101 k-points) and 51 s (bands at 15 k-points) on 16 vCPUs (Intel Xeon).", "Together these used 3.3 vCPU-hours."]}}